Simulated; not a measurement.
{"formula": "MgHfRhIn", "space_group": "P4mm", "property": "relaxed structure and formation energy", "method": {"name": "r²SCAN", "program": "dft", "known_error": "On alloys and other crystals with few anions or none in our tests, it missed measured formation enthalpies by 0.05 eV per atom and volumes by 1.5% on average. Its competing phases and elements may have used any of our builds. Put on one zero, their energies agreed within 0.13 meV per atom in nine of ten, but about one magnetic run in fifty ended in another state."}, "notes": ["A learned potential took the relaxation's first steps, and DFT finished it. No distortion of lower symmetry was looked for, except any that an order of spins or orbitals brings, so the crystal may be unstable against one.", "The values with spin–orbit coupling rest on a further run, with no atom moved and the spins started along c. All the others leave it out.", "The hull is built from a list of measured and predicted phases of these elements, in the same method. Most of those were relaxed by a learned potential and then loosely by DFT, which in a few left the potential's cell as it was.", "In our tests the cohesive energies of 22 transition metals missed by 0.4 eV per atom on average, and a compound carries its elements' errors in proportion.", "The states at the Fermi level are averaged over about 0.1 eV.", "Our list of phases has no other structure of this formula, so none was compared."], "caution": "Some of these results are doubtful; see the notes after them.", "structure": {"cell": {"a": 3.168, "c": 7.517}, "sites": [["Mg", "1a", 0, 0, 0], ["Hf", "1a", 0, 0, 0.4238], ["Rh", "1b", 0.5, 0.5, 0.2152], ["In", "1b", 0.5, 0.5, 0.7149]], "relaxed_in": "r²SCAN", "before_relaxation": {"source": "a calculated one from the Alexandria database", "space_group": "P4mm", "cell": {"a": 3.209, "c": 7.482}, "sites": [["Mg", "1a", 0, 0, 0], ["Hf", "1a", 0, 0, 0.4236], ["Rh", "1b", 0.5, 0.5, 0.2183], ["In", "1b", 0.5, 0.5, 0.7147]]}}, "values": {"formation_energy_eV_per_atom": -0.53, "energy_above_hull_meV_per_atom": 45, "cohesive_energy_eV_per_atom": 4.51, "band_gap_eV": 0.0, "states_at_fermi_level_per_eV_per_atom": 0.33, "unenhanced_sommerfeld_coefficient_mJ_per_K2_per_mol_of_atoms": 0.77, "density_g_per_cm3": 9.26, "volume_Å3_per_atom": 18.86, "magnetic_order": "ferromagnetic", "kind_of_order_is_decided_in_this_method": false, "net_moment_μB_per_formula_unit": 0.18, "formation_energy_with_spin_orbit_eV_per_atom": -0.532, "band_gap_with_spin_orbit_eV": 0.0, "states_at_fermi_level_with_spin_orbit_per_eV_per_atom": 0.33, "dimensions_of_bonding": 3, "is_polar": true, "nearest_neighbours_Å": {"Hf–Rh": 2.73, "Mg–Rh": 2.76, "Mg–In": 3.1}, "neighbours": {"Mg": "4 Rh at 2.76 Å, 4 In at 3.10 Å, 4 Mg at 3.17 Å and 1 Hf at 3.19 Å", "Hf": "4 Rh at 2.73 Å, 4 In at 3.13 Å, 4 Hf at 3.17 Å and 1 Mg at 3.19 Å", "Rh": "4 Hf at 2.73 Å, 4 Mg at 2.76 Å and 4 Rh at 3.17 Å [distorted cuboctahedron]", "In": "4 Mg at 3.10 Å, 4 Hf at 3.13 Å and 4 In at 3.17 Å [cuboctahedron]"}, "shortest_distances_of_other_pairs_Å": {"Rh–In": 3.76}, "lowest_mixture_of_other_formulas": [{"formula": "Hf3Rh2In3", "space_group": "P-62m", "share_of_atoms": 0.417, "formation_energy_eV_per_atom": -0.642, "structure_is_by_analogy": true}, {"formula": "MgHfRh2", "space_group": "Fm-3m", "share_of_atoms": 0.271, "formation_energy_eV_per_atom": -0.906, "structure_is_from": "the Materials Project"}, {"formula": "Mg5In2", "space_group": "Ibam", "share_of_atoms": 0.255, "formation_energy_eV_per_atom": -0.119, "structure_is_from": "the Materials Project"}, {"formula": "Hf5Rh2In4", "space_group": "Pbam", "share_of_atoms": 0.057, "formation_energy_eV_per_atom": -0.555, "structure_is_from": "the Materials Project"}], "energy_above_that_mixture_meV_per_atom": 45}, "notes_on_the_results": {"notes": ["The formation energy is relative to hcp Mg, hcp Hf, fcc Rh and tetragonal In.", "The magnetic order is undecided, since the lowest states are too close to rank with confidence. DFT often gives a metal weak moments that the real one lacks, so this one's may not be real."]}, "run_times": {"relaxation_and_ground_state": ["The learned potential PET-MAD, first guess at the structure, which DFT may not use (4 atoms): 12 s on 4 vCPUs (AMD EPYC).", "r²SCAN single point, 10 runs: from 7 s (4 atoms, 432 k-points, light settings) to 32 s (8 atoms, 256 k-points, spin-polarised, light settings) on 4 vCPUs (AMD EPYC), summing to 2.8 min.", "r²SCAN relaxation (4 atoms, 486 k-points, spin-polarised, 8 steps): 28 s on 4 vCPUs (AMD EPYC).", "r²SCAN relaxation, 2 runs (4 atoms, 2,700 k-points): 18 s (7 steps) and 28 s (spin-polarised, 6 steps) on 16 vCPUs (AMD EPYC).", "r²SCAN single point with band energies (4 atoms, 2,700 k-points, bands at 270 k-points, spin-polarised): 17 s on 16 vCPUs (AMD EPYC).", "r²SCAN single point with density of states (4 atoms, 2,000 k-points, spin-polarised): 15 s on 16 vCPUs (AMD EPYC).", "r²SCAN+SOC single point with density of states (4 atoms, 2,000 k-points): 32 s on 16 vCPUs (AMD EPYC).", "Together these used 43 vCPU-minutes."]}}